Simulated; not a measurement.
{"formula": "Tl2MnTe2", "space_group": "Ibam", "property": "magnetocrystalline anisotropy and orbital moments", "method": {"name": "r²SCAN with spin–orbit coupling, in the projected form, by second variation", "program": "dft", "known_error": "On insulators with first-row d³ or high-spin d⁵ ions in our tests, it missed the measured anisotropy by up to 0.35 meV per magnetic atom. On eight of those in the DFT code, second variation missed by up to 0.13 meV, which was half of that crystal's measured value, and gave the wrong sign for one with a tiny anisotropy. r²SCAN has no unique form for spins that can tilt. On 60 random magnets with small cells, in the DFT code but with older PAW data and coarser k-meshes, the spin–orbit part in its multicollinear form, which we trust less, differed from the projected form's by a median of 21%, and had the other sign for 6. In the projected form, second variation came within 10% of self-consistent runs for 56 of the 58 of those that had both."}, "notes": ["With so heavy an element, second variation can be a third off a self-consistent result.", "The anisotropy is for 0 K, and includes the dipolar energy. We haven't tested the orbital moments against measurements.", "The remaining notes are on the crystal's structure and ground state.", "Without a U, the gap in r²SCAN+rVV10 of a compound with moments on an open d shell can be several times too narrow.", "With spin–orbit coupling a gap in r²SCAN+rVV10 is usually too narrow, so it needn't be nearer the real one than the gap without.", "r²SCAN+rVV10 can choose the wrong magnetic order, or give one to a crystal that really has none."], "caution": "The crystal's structure or ground state is in some doubt; see the notes after the results.", "values": {"anisotropy_constant_MJ_per_m3": 0.19, "anisotropy_energy_meV_per_magnetic_atom": 0.2, "easy_axis": "[1 0.03 0]", "hard_axis": "c", "direction_is_clear_of_the_known_error": false, "orbital_moments_μB": {"spins along [1 0.03 0]": {"Mn": 0.039}, "spins along [−0.10 1 0]": {"Mn": 0.034}}}, "structure": {"cell": {"a": 7.155, "b": 13.811, "c": 6.72}, "sites": [["Tl", "8j", 0.1741, 0.3588, 0], ["Mn", "4a", 0, 0, 0.25], ["Te", "8j", 0.2056, 0.1133, 0]], "relaxed_in": "r²SCAN+rVV10", "starting_structure": "a calculated one, made by putting other elements into a structure from the Materials Project or the Crystallography Open Database and relaxing it with the learned potential PET-OMat"}, "ground_state": {"method": "r²SCAN+rVV10", "program": "dft", "energy_above_hull_meV_per_atom": 15, "magnetic_order": "antiferromagnetic"}, "notes_on_the_results": {"notes": ["In the calculated order, spins are opposed in all of the Mn–Mn pairs at 3.36 Å. The real crystal's pattern can be another.", "Spin–orbit coupling is added to the collinear state by second variation. In r²SCAN the spin moments within atomic spheres are Mn ±4.24 μB. Without spin–orbit coupling, and on a rough k-mesh, the gap is about 1.4 eV.", "The easiest direction comes out as [1 0.03 0]. Spins along [−0.10 1 0] cost 0.195 meV per magnetic atom more, and along c, the hardest, 0.690. The barrier between the first two is K = 0.188 MJ/m³, to within about 0.003 from the k-points and their smearing. In our tests on insulators semilocal functionals have missed by as much as this K, so which direction is easiest is in some doubt. The order has less symmetry than the crystal, and this is for the domain whose spins are reversed by the shortest step along [1 −1 1] and kept by that along [111].", "In meV per magnetic atom, the energy along [−0.10 1 0] less that along [1 0.03 0] is made of +0.196 from spin–orbit coupling in second variation and −0.001 from the dipolar fields between the atoms (without a sample's shape). Half the change in each element's spin–orbit energy is Tl +0.113, Mn +0.096, Te +0.013. That splits what two elements cause together equally between them, and would add up to the first part if second order were exact.", "Orbital moments are means over a site's atoms, projected on orthogonalised (Löwdin) atomic orbitals, in second variation, and positive where parallel to the atom's spin.", "The dipolar part is summed over the spin density of the run without spin–orbit coupling. It leaves out each atom's field on itself, taking an atom to be all the points that lie nearest to it. With touching spheres as the atoms, it would be +0.000 meV per magnetic atom, in place of −0.001.", "In its projected form, r²SCAN sees the spin density only along the direction that is being tested, so a tilt of the spins away from that direction has no exchange field.", "The finest k-mesh has 200 points, with a smearing of 0.05 eV. The directions are compared by their free energies at that smearing. The PAW data and the cutoff, of 528 eV, are the defaults of the DFT code.", "The remaining notes are on the crystal's structure and ground state.", "In its magnetic order, a distortion strains the crystal by up to 1.2% and shifts atoms by up to 0.04 Å, which is averaged out in the structure that is given.", "The ground state's band edges weren't searched for again with spin–orbit coupling, so its gap with that may be too wide."]}, "run_times": {"this_property": ["r²SCAN single point (20 atoms, 25 k-points, spin-polarised): 33 s on 8 vCPUs (Intel Xeon).", "NumPy and SciPy, dipolar sum over the spin density: 20 s on 8 vCPUs (Intel Xeon).", "r²SCAN single point with force-theorem magnetic anisotropy, continued from the converged state, 2 runs (20 atoms, 25 k-points, spin-polarised): 2.4 min and 7.6 min (200-point k-mesh for the non-self-consistent bands) on 8 vCPUs (Intel Xeon).", "Together these used 87 vCPU-minutes."]}}